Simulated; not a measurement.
{"material": "amorphous Al₆₈Si₃₂ oxide", "family": "amorphous high-κ oxides", "design": {"base": "Al", "second": "Si", "second_percent": 32, "third": null, "third_percent": 0, "fourth": null, "fourth_percent": 0, "nitrogen": 0}, "nominal_atomic_percent": {"Al": 25.56, "O": 62.41, "Si": 12.03}, "method": "One cell of this glass, which learned potentials quenched from the melt and DFT then relaxed. One cell's values scatter about the glass's. Springs kept the hot anions from pairing. So fast a quench leaves more disorder than a real glass has, and the composition may really crystallise or unmix. VASP then calculated the cells in r²SCAN+rVV10 at one k-point, without spin. A cell counts as relaxed if no force is over 0.15 eV/Å. A learned potential proposes how the ions follow a strain or a field, and directions in which it slides are pinned. That can leave one cell's modulus a fifth too high. The moduli are Voigt's averages, an upper bound. Neighbours are counted within 1.32 times the cation's usual distance to its three nearest anions, and their means are over the cations. The mean bond length averages each kind of bond's median. The formation energy is from the elements' crystals and molecules, whose runs had their own cutoff and k-meshes, with no correction. The electrons' responses are plain r²SCAN's. The spectrum is of independent electrons on a finer mesh, with the empty bands raised by HSE06's shift. Tauc's line is fitted where α is 30,000 to 200,000 per cm, and no gap is given where it ends well below the cells' lowest transitions. The index is at 633 nm, from ε∞ in a finite field, with that spectrum's dispersion.", "check_against_measurements": {"summary": "Against measurements on dense films and bulk glasses of oxides and oxynitrides, this method's mean error, and its root-mean-square error in a change, were: density 1% low and 5% (45 cases); Young's modulus 18% low and 21% (29 cases); index 1% high and 3% (34 cases); dielectric constant κ 3% low and 37% (76 cases); Tauc gap 13% low and 23% (31 cases, and 1 with no value). Over amorphous materials of all sorts, they were 1% high and 2% for 50 bond lengths, and 1% high and 13% for 53 coordination numbers. No formation energy or thermal conductivity was compared.", "properties": {"density": {"bar": "met", "least_change_taken_as_resolved": "12%"}, "Young's modulus": {"bar": "missed, with an error in a change of 21% (23% among films), against a bar of 11% and 64% for predicting no change", "least_change_taken_as_resolved": "26%"}, "refractive index": {"bar": "missed, with an error in a change of 4.1% among films, against a bar of 3.5% and 19% for predicting no change", "least_change_taken_as_resolved": "7%"}, "dielectric constant κ": {"bar": "missed, with an error in a change of 37% (45% among films), against a bar of 15% and 90% for predicting no change", "least_change_taken_as_resolved": "57%"}, "Tauc gap": {"bar": "missed, with an error in a change of 23%, against a bar of 9% and 39% for predicting no change", "least_change_taken_as_resolved": "26%"}, "mean bond length": {"bar": "missed, with an error in a change of 2.7% among films, against a bar of 2% and 22% for predicting no change", "least_change_taken_as_resolved": "4%"}, "mean coordination number": {"bar": "missed, with an error in a change of 13% (15% among films), against a bar of 10% and 69% for predicting no change", "least_change_taken_as_resolved": "17%"}}}, "atoms_in_the_cell": {"Al": 26, "O": 63, "Si": 12}, "density_g_per_cm3": 2.664, "youngs_modulus_gpa": 111.335, "mean_coordination": 4.289, "mean_bond_length_angstrom": 1.741, "formation_energy_ev_per_atom": -3.087, "bulk_modulus_gpa": 87.372, "shear_modulus_gpa": 43.233, "failures": [], "structure_from_the_learned_potential": {"cubic_cell_side_angstrom": 10.866, "positions_angstrom": {"Al": [[7.867, 9.503, 8.514], [0.934, 7.867, 5.541], [1.373, 3.593, 2.764], [0.475, 10.715, 4.239], [7.779, 6.433, 9.626], [3.816, 4.56, 7.279], [9.961, 4.424, 4.911], [9.646, 9.98, 0.117], [1.062, 1.305, 0.464], [6.624, 3.374, 8.79], [10.713, 6.981, 10.708], [1.503, 4.604, 0.306], [0.788, 3.073, 8.645], [9.348, 4.124, 9.992], [6.894, 10.238, 1.626], [0.346, 8.77, 8.39], [0.081, 6.313, 2.827], [9.969, 10.333, 6.431], [10.071, 0.867, 8.754], [8.359, 6.718, 4.225], [8.625, 1.487, 4.415], [2.666, 7.723, 10.415], [3.904, 8.659, 4.568], [7.435, 5.177, 6.668], [9.075, 2.653, 7.03], [1.444, 2.707, 5.56]], "O": [[6.017, 10.65, 3.033], [9.158, 0.89, 7.175], [9.517, 2.759, 8.758], [5.304, 10.246, 9.805], [5.919, 8.96, 1.001], [0.922, 6.97, 4.131], [4.687, 1.749, 4.439], [7.45, 3.52, 7.222], [4.971, 10.082, 5.327], [4.376, 7.688, 10.098], [3.923, 1.74, 9.873], [9.072, 2.969, 5.283], [7.069, 1.059, 5.041], [9.076, 1.963, 2.833], [8.856, 10.597, 9.535], [10.641, 8.673, 10.133], [4.594, 8.592, 7.461], [0.443, 9.502, 5.559], [0.164, 7.314, 7.152], [10.206, 0.678, 0.76], [0.664, 3.841, 4.383], [7.572, 6.694, 0.491], [9.525, 5.535, 3.609], [1.091, 2.866, 1.211], [7.907, 6.588, 7.72], [0.755, 1.511, 9.563], [4.57, 0.45, 7.635], [6.816, 9.988, 7.258], [7.609, 0.814, 0.983], [2.681, 8.184, 5.939], [1.409, 1.203, 4.767], [8.495, 9.223, 1.189], [9.65, 0.126, 4.762], [7.709, 7.619, 2.963], [2.963, 3.191, 3.176], [3.184, 3.499, 5.806], [9.055, 7.739, 5.411], [4.805, 7.158, 4.582], [1.068, 5.172, 1.97], [7.093, 5.765, 4.974], [1.49, 6.393, 10.553], [3.175, 4.157, 10.85], [9.241, 8.756, 7.64], [3.181, 9.456, 3.249], [2.202, 8.54, 0.969], [3.182, 6.172, 7.567], [0.331, 4.193, 9.914], [10.002, 7.14, 1.501], [2.256, 0.246, 1.121], [9.005, 3.123, 0.508], [2.55, 3.526, 8.373], [0.216, 10.436, 7.929], [9.366, 5.382, 6.33], [6.968, 8.261, 9.472], [4.895, 3.935, 8.706], [5.393, 5.235, 6.528], [0.36, 2.945, 6.931], [7.538, 4.627, 9.597], [6.423, 1.707, 9.158], [9.55, 6.066, 9.79], [4.991, 4.47, 4.095], [2.156, 8.339, 8.66], [0.675, 9.889, 2.737]], "Si": [[3.634, 3.31, 9.604], [3.197, 7.757, 7.472], [5.583, 8.717, 10.341], [8.335, 7.602, 1.518], [5.262, 10.0, 6.984], [2.136, 9.762, 2.019], [5.435, 5.751, 4.957], [4.007, 3.199, 4.339], [9.326, 7.129, 6.884], [5.729, 0.52, 4.391], [8.896, 1.739, 1.27], [5.081, 0.837, 9.158]]}}, "structure_relaxed_by_dft": {"cubic_cell_side_angstrom": 10.845, "positions_angstrom": {"Al": [[7.86, 9.48, 8.503], [0.943, 7.849, 5.532], [1.364, 3.583, 2.751], [0.47, 10.691, 4.22], [7.753, 6.418, 9.614], [3.806, 4.545, 7.264], [9.94, 4.414, 4.909], [9.637, 9.964, 0.122], [1.067, 1.304, 0.449], [6.613, 3.357, 8.776], [10.694, 6.973, 10.692], [1.501, 4.598, 0.3], [0.784, 3.075, 8.619], [9.328, 4.129, 9.968], [6.888, 10.23, 1.618], [0.344, 8.753, 8.379], [0.074, 6.302, 2.821], [9.956, 10.312, 6.414], [10.052, 0.869, 8.732], [8.34, 6.724, 4.226], [8.599, 1.481, 4.405], [2.666, 7.698, 10.39], [3.893, 8.643, 4.563], [7.401, 5.171, 6.663], [9.044, 2.645, 7.014], [1.439, 2.703, 5.549]], "O": [[6.006, 10.643, 3.019], [9.133, 0.884, 7.156], [9.494, 2.75, 8.742], [5.276, 10.211, 9.781], [5.914, 8.944, 1.009], [0.925, 6.945, 4.126], [4.656, 1.733, 4.44], [7.428, 3.509, 7.206], [4.962, 10.05, 5.312], [4.376, 7.649, 10.083], [3.905, 1.727, 9.86], [9.041, 2.966, 5.269], [7.046, 1.06, 5.044], [9.075, 1.958, 2.83], [8.841, 10.575, 9.521], [10.628, 8.666, 10.127], [4.594, 8.568, 7.456], [0.452, 9.483, 5.541], [0.18, 7.297, 7.138], [10.192, 0.69, 0.749], [0.655, 3.829, 4.368], [7.55, 6.669, 0.501], [9.499, 5.531, 3.61], [1.103, 2.861, 1.194], [7.883, 6.57, 7.713], [0.759, 1.513, 9.534], [4.566, 0.452, 7.608], [6.815, 9.948, 7.237], [7.594, 0.828, 0.971], [2.684, 8.169, 5.928], [1.401, 1.207, 4.736], [8.477, 9.214, 1.188], [9.626, 0.121, 4.749], [7.689, 7.626, 2.97], [2.962, 3.208, 3.154], [3.17, 3.5, 5.79], [9.032, 7.739, 5.417], [4.798, 7.146, 4.565], [1.047, 5.16, 1.958], [7.086, 5.758, 4.97], [1.487, 6.379, 10.528], [3.172, 4.158, 10.823], [9.239, 8.716, 7.659], [3.163, 9.442, 3.252], [2.205, 8.514, 0.967], [3.174, 6.153, 7.558], [0.327, 4.193, 9.885], [9.977, 7.133, 1.503], [2.254, 0.242, 1.107], [9.0, 3.146, 0.52], [2.543, 3.514, 8.35], [0.217, 10.418, 7.911], [9.356, 5.374, 6.326], [6.962, 8.24, 9.462], [4.888, 3.912, 8.678], [5.384, 5.224, 6.52], [0.345, 2.952, 6.91], [7.521, 4.613, 9.58], [6.412, 1.693, 9.151], [9.528, 6.068, 9.768], [5.006, 4.445, 4.089], [2.156, 8.325, 8.65], [0.656, 9.864, 2.714]], "Si": [[3.627, 3.299, 9.585], [3.195, 7.738, 7.461], [5.574, 8.69, 10.33], [8.308, 7.592, 1.52], [5.258, 9.972, 6.968], [2.13, 9.739, 2.011], [5.43, 5.74, 4.945], [3.998, 3.192, 4.326], [9.315, 7.105, 6.884], [5.71, 0.515, 4.386], [8.885, 1.75, 1.263], [5.064, 0.827, 9.14]]}}, "run_times": ["melt and quench on the learned potential PET-MAD-S 1.6, 3 runs (101 atoms): 3,037 to 3,543 s each on 4 vCPUs (Intel Xeon).", "r²SCAN+rVV10 relaxation in VASP, 6 runs (96 to 101 atoms): 152 to 257 s each on 16 vCPUs (AMD EPYC, Intel Xeon).", "r²SCAN response to a field in VASP, 4 runs (96 to 101 atoms): 457 to 844 s each on 16 vCPUs (AMD EPYC, Intel Xeon).", "r²SCAN+rVV10 force constants in VASP, 4 runs (96 to 101 atoms): 263 to 536 s each on 16 vCPUs (AMD EPYC).", "r²SCAN+rVV10 elastic constants in VASP, 6 runs (96 to 101 atoms): 475 to 1,130 s each on 16 vCPUs (AMD EPYC).", "HSE06 levels in VASP, 4 runs (96 to 101 atoms): 110 to 150 s each on 16 vCPUs (AMD EPYC).", "r²SCAN optical spectrum in VASP, 4 runs (96 to 101 atoms): 323 to 640 s each on 16 vCPUs (AMD EPYC, Intel Xeon).", "r²SCAN response to a field in VASP (again, by damped steps, as the Born charges had missed their sum rule) (101 atoms): 939 s on 16 vCPUs (Intel Xeon).", "melt and quench on the learned potential PET-MAD-S 1.6 (with VASP's single points, to correct its pressure), 3 runs (96 to 101 atoms): 6,021 to 6,425 s each on 4 vCPUs (AMD EPYC)."]}